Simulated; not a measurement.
{"material": "amorphous Y₀.₉B₀.₁O₁.₂₉N₀.₁₄ on 4H-SiC", "family": "amorphous insulators on GaN and silicon carbide", "design": {"channel": "4H-SiC", "host": "Y", "guest": "B", "share": 0.1, "nitrogen": 0.1}, "what": "one periodic stack of amorphous Y₀.₉B₀.₁O₁.₂₉N₀.₁₄ and 4H-SiC(0001), with two interfaces", "formula": "Y35B4C120H24N7O60Si120", "method": "Quenched from the melt with the learned potential PET-MAD, and partly relaxed in r²SCAN with the channel's inner planes held. The barriers use this stack's line-up, HSE06 edges for the channel, and dielectric-dependent PBE0 edges for the vibrating glass. The channel is two mirrored halves, whose backs are capped with hydrogen and face each other across a gap.", "check_against_measurements": {"summary": "Barriers for holes were compared with 18 photoemission values from three groups, mostly of simple oxides on GaN. A change of insulator within one group's values was 0.63 eV off, against 1.03 eV for predicting no change, but among the metal oxides alone it was hardly better than predicting no change. Barriers for electrons failed the same check (1.6 eV off, no better than no change), and oxynitrides, the interface's own dipole and the other properties are unchecked.", "properties": {"barrier for holes": {"bar": "missed, with an error in a change of 0.63 eV, where 0.5 was allowed and predicting no change gives 1.03", "least_change_taken_as_resolved": "0.65 eV"}}, "failed": {"barrier for electrons": "an error in a change of 1.63 eV, against a bar of 0.50 and 1.60 for predicting no change"}}, "known_limit": "Against 12 measured cases on GaN and SiC, ten of this method's conduction edges were within about 0.8 eV, as often high as low. MgO's was about 3 eV too low, and that of an oxide of Al and Ti 1.5 eV too high. So a change in the barrier for electrons between insulators was no better than predicting none.", "caveats": ["By our own rule, a cell is partly crystallised if its cations' strongest Bragg peak is over half a perfect crystal's. Glassy ones have 0.15 to 0.4 of it, and some lie between.", "The hybrid's gaps of these glasses can miss those of real films by about 2 eV either way. Silica's is 9.9 eV against a measured 8.9 (Afanas'ev and Stesmans, 2000), and MgO's barriers on GaN are 2.3 eV for holes and 0.1 for electrons, against a measured 1.2 and 2.8 (Supardan and colleagues, 2019)."], "quench_ps": 13.8, "partly_crystallised": false, "strongest_bragg_peak_of_the_cations": 0.44, "barriers_ev": {"electrons": 0.653, "holes": 1.022}, "r2scan_gap_at_one_k_point_ev": 0.997, "largest_force_left_ev_angstrom": 0.085, "structure_from_learned_potential": {"lattice_angstrom": [[9.228, 5.328, 0.0], [-9.228, 5.328, 0.0], [0.0, 0.0, 44.818]], "sites_fractional": [["Si", 0.0002, 0.5056, 0.6162], ["Si", 0.1644, 0.8386, 0.6121], ["Si", 0.0014, 0.0044, 0.6119], ["Si", 0.1663, 0.3355, 0.6112], ["Si", 0.3306, 0.6758, 0.6122], ["Si", 0.3344, 0.1679, 0.6133], ["Si", 0.4978, 0.5085, 0.6129], ["Si", 0.6695, 0.8404, 0.6119], ["Si", 0.5013, 0.0048, 0.6128], ["Si", 0.6669, 0.3366, 0.6031], ["Si", 0.828, 0.6672, 0.6123], ["Si", 0.842, 0.1748, 0.6109], ["C", 0.1624, 0.6697, 0.5983], ["C", 0.3353, 0.004, 0.5982], ["C", 0.1702, 0.1698, 0.5977], ["C", 0.3323, 0.5059, 0.5981], ["C", 0.5019, 0.8393, 0.5981], ["C", 0.4993, 0.3387, 0.5985], ["C", 0.6647, 0.6707, 0.5979], ["C", 0.8347, 0.005, 0.5971], ["C", 0.6689, 0.1696, 0.5976], ["C", 0.8349, 0.5036, 0.5982], ["C", 0.996, 0.8339, 0.5978], ["C", 0.003, 0.3421, 0.5977], ["Si", 0.1655, 0.6664, 0.5561], ["Si", 0.3331, 0.0001, 0.5558], ["Si", 0.1671, 0.1666, 0.5556], ["Si", 0.3331, 0.5015, 0.5558], ["Si", 0.5, 0.8342, 0.5557], ["Si", 0.4989, 0.3343, 0.5549], ["Si", 0.6662, 0.6679, 0.5556], ["Si", 0.8337, 0.0006, 0.5553], ["Si", 0.6669, 0.1661, 0.5546], ["Si", 0.8352, 0.5015, 0.555], ["Si", 0.9991, 0.8334, 0.5557], ["Si", 0.0012, 0.3357, 0.5557], ["C", 0.1667, 0.5, 0.5413], ["C", 0.3333, 0.8333, 0.5413], ["C", 0.1667, 1.0, 0.5413], ["C", 0.3333, 0.3333, 0.5413], ["C", 0.5, 0.6667, 0.5413], ["C", 0.5, 0.1667, 0.5413], ["C", 0.6667, 0.5, 0.5413], ["C", 0.8333, 0.8333, 0.5413], ["C", 0.6667, 1.0, 0.5413], ["C", 0.8333, 0.3333, 0.5413], ["C", 0.0, 0.6667, 0.5413], ["C", 0.0, 0.1667, 0.5413], ["Si", 0.1667, 0.5, 0.4991], ["Si", 0.3333, 0.8333, 0.4991], ["Si", 0.1667, 1.0, 0.4991], ["Si", 0.3333, 0.3333, 0.4991], ["Si", 0.5, 0.6667, 0.4991], ["Si", 0.5, 0.1667, 0.4991], ["Si", 0.6667, 0.5, 0.4991], ["Si", 0.8333, 0.8333, 0.4991], ["Si", 0.6667, 1.0, 0.4991], ["Si", 0.8333, 0.3333, 0.4991], ["Si", 0.0, 0.6667, 0.4991], ["Si", 0.0, 0.1667, 0.4991], ["C", 0.1667, 0.6667, 0.485], ["C", 0.3333, 0.0, 0.485], ["C", 0.1667, 0.1667, 0.485], ["C", 0.3333, 0.5, 0.485], ["C", 0.5, 0.8333, 0.485], ["C", 0.5, 0.3333, 0.485], ["C", 0.6667, 0.6667, 0.485], ["C", 0.8333, 0.0, 0.485], ["C", 0.6667, 0.1667, 0.485], ["C", 0.8333, 0.5, 0.485], ["C", 0.0, 0.8333, 0.485], ["C", 0.0, 0.3333, 0.485], ["Si", 0.1667, 0.6667, 0.4429], ["Si", 0.3333, 0.0, 0.4429], ["Si", 0.1667, 0.1667, 0.4429], ["Si", 0.3333, 0.5, 0.4429], ["Si", 0.5, 0.8333, 0.4429], ["Si", 0.5, 0.3333, 0.4429], ["Si", 0.6667, 0.6667, 0.4429], ["Si", 0.8333, 0.0, 0.4429], ["Si", 0.6667, 0.1667, 0.4429], ["Si", 0.8333, 0.5, 0.4429], ["Si", 0.0, 0.8333, 0.4429], ["Si", 0.0, 0.3333, 0.4429], ["C", 1.0, 0.5, 0.429], ["C", 0.1667, 0.8333, 0.429], ["C", 0.0, 0.0, 0.429], ["C", 0.1667, 0.3333, 0.429], ["C", 0.3333, 0.6667, 0.429], ["C", 0.3333, 0.1667, 0.429], ["C", 0.5, 0.5, 0.429], ["C", 0.6667, 0.8333, 0.429], ["C", 0.5, 1.0, 0.429], ["C", 0.6667, 0.3333, 0.429], ["C", 0.8333, 0.6667, 0.429], ["C", 0.8333, 0.1667, 0.429], ["Si", 1.0, 0.5, 0.3867], ["Si", 0.1667, 0.8333, 0.3867], ["Si", 0.0, 0.0, 0.3867], ["Si", 0.1667, 0.3333, 0.3867], ["Si", 0.3333, 0.6667, 0.3867], ["Si", 0.3333, 0.1667, 0.3867], ["Si", 0.5, 0.5, 0.3867], ["Si", 0.6667, 0.8333, 0.3867], ["Si", 0.5, 1.0, 0.3867], ["Si", 0.6667, 0.3333, 0.3867], ["Si", 0.8333, 0.6667, 0.3867], ["Si", 0.8333, 0.1667, 0.3867], ["C", 0.1667, 0.6667, 0.3727], ["C", 0.3333, 0.0, 0.3727], ["C", 0.1667, 0.1667, 0.3727], ["C", 0.3333, 0.5, 0.3727], ["C", 0.5, 0.8333, 0.3727], ["C", 0.5, 0.3333, 0.3727], ["C", 0.6667, 0.6667, 0.3727], ["C", 0.8333, 0.0, 0.3727], ["C", 0.6667, 0.1667, 0.3727], ["C", 0.8333, 0.5, 0.3727], ["C", 0.0, 0.8333, 0.3727], ["C", 0.0, 0.3333, 0.3727], ["H", 0.1667, 0.6667, 0.3488], ["H", 0.3333, 0.0, 0.3488], ["H", 0.1667, 0.1667, 0.3488], ["H", 0.3333, 0.5, 0.3488], ["H", 0.5, 0.8333, 0.3488], ["H", 0.5, 0.3333, 0.3488], ["H", 0.6667, 0.6667, 0.3488], ["H", 0.8333, 0.0, 0.3488], ["H", 0.6667, 0.1667, 0.3488], ["H", 0.8333, 0.5, 0.3488], ["H", 0.0, 0.8333, 0.3488], ["H", 0.0, 0.3333, 0.3488], ["Si", 0.0017, 0.5062, 0.9994], ["Si", 0.169, 0.8342, 1.0], ["Si", 0.9978, 0.9974, 0.0001], ["Si", 0.1666, 0.3319, 0.0037], ["Si", 0.3241, 0.659, 0.0005], ["Si", 0.3358, 0.1677, 0.9984], ["Si", 0.4998, 0.4974, 0.9987], ["Si", 0.6638, 0.8314, 0.9974], ["Si", 0.5012, 0.9985, 0.9997], ["Si", 0.6674, 0.3313, 0.9997], ["Si", 0.8367, 0.6628, 0.0001], ["Si", 0.8349, 0.1664, 0.9993], ["C", 0.1655, 0.6674, 0.0153], ["C", 0.3355, 0.0019, 0.0138], ["C", 0.1668, 0.1637, 0.0141], ["C", 0.3352, 0.4986, 0.0147], ["C", 0.4967, 0.8279, 0.013], ["C", 0.5, 0.3329, 0.0136], ["C", 0.6682, 0.6658, 0.012], ["C", 0.8306, 0.9967, 0.0137], ["C", 0.6676, 0.165, 0.0141], ["C", 0.8339, 0.4979, 0.0145], ["C", 0.9998, 0.8317, 0.014], ["C", 0.0011, 0.337, 0.0136], ["Si", 0.1664, 0.667, 0.0565], ["Si", 0.3341, 0.0007, 0.0558], ["Si", 0.1669, 0.1662, 0.0564], ["Si", 0.3339, 0.4998, 0.0566], ["Si", 0.4996, 0.8326, 0.0555], ["Si", 0.4999, 0.3331, 0.0557], ["Si", 0.6671, 0.6668, 0.0553], ["Si", 0.8321, 0.9988, 0.0557], ["Si", 0.6666, 0.1662, 0.0559], ["Si", 0.8336, 0.4997, 0.0562], ["Si", 0.9997, 0.8328, 0.056], ["Si", 0.0001, 0.3343, 0.0562], ["C", 0.1667, 0.5, 0.0701], ["C", 0.3333, 0.8333, 0.0701], ["C", 0.1667, 1.0, 0.0701], ["C", 0.3333, 0.3333, 0.0701], ["C", 0.5, 0.6667, 0.0701], ["C", 0.5, 0.1667, 0.0701], ["C", 0.6667, 0.5, 0.0701], ["C", 0.8333, 0.8333, 0.0701], ["C", 0.6667, 1.0, 0.0701], ["C", 0.8333, 0.3333, 0.0701], ["C", 0.0, 0.6667, 0.0701], ["C", 0.0, 0.1667, 0.0701], ["Si", 0.1667, 0.5, 0.1124], ["Si", 0.3333, 0.8333, 0.1124], ["Si", 0.1667, 1.0, 0.1124], ["Si", 0.3333, 0.3333, 0.1124], ["Si", 0.5, 0.6667, 0.1124], ["Si", 0.5, 0.1667, 0.1124], ["Si", 0.6667, 0.5, 0.1124], ["Si", 0.8333, 0.8333, 0.1124], ["Si", 0.6667, 1.0, 0.1124], ["Si", 0.8333, 0.3333, 0.1124], ["Si", 0.0, 0.6667, 0.1124], ["Si", 0.0, 0.1667, 0.1124], ["C", 0.1667, 0.6667, 0.1264], ["C", 0.3333, 0.0, 0.1264], ["C", 0.1667, 0.1667, 0.1264], ["C", 0.3333, 0.5, 0.1264], ["C", 0.5, 0.8333, 0.1264], ["C", 0.5, 0.3333, 0.1264], ["C", 0.6667, 0.6667, 0.1264], ["C", 0.8333, 0.0, 0.1264], ["C", 0.6667, 0.1667, 0.1264], ["C", 0.8333, 0.5, 0.1264], ["C", 0.0, 0.8333, 0.1264], ["C", 0.0, 0.3333, 0.1264], ["Si", 0.1667, 0.6667, 0.1685], ["Si", 0.3333, 0.0, 0.1685], ["Si", 0.1667, 0.1667, 0.1685], ["Si", 0.3333, 0.5, 0.1685], ["Si", 0.5, 0.8333, 0.1685], ["Si", 0.5, 0.3333, 0.1685], ["Si", 0.6667, 0.6667, 0.1685], ["Si", 0.8333, 0.0, 0.1685], ["Si", 0.6667, 0.1667, 0.1685], ["Si", 0.8333, 0.5, 0.1685], ["Si", 0.0, 0.8333, 0.1685], ["Si", 0.0, 0.3333, 0.1685], ["C", 1.0, 0.5, 0.1825], ["C", 0.1667, 0.8333, 0.1825], ["C", 0.0, 0.0, 0.1825], ["C", 0.1667, 0.3333, 0.1825], ["C", 0.3333, 0.6667, 0.1825], ["C", 0.3333, 0.1667, 0.1825], ["C", 0.5, 0.5, 0.1825], ["C", 0.6667, 0.8333, 0.1825], ["C", 0.5, 1.0, 0.1825], ["C", 0.6667, 0.3333, 0.1825], ["C", 0.8333, 0.6667, 0.1825], ["C", 0.8333, 0.1667, 0.1825], ["Si", 1.0, 0.5, 0.2247], ["Si", 0.1667, 0.8333, 0.2247], ["Si", 0.0, 0.0, 0.2247], ["Si", 0.1667, 0.3333, 0.2247], ["Si", 0.3333, 0.6667, 0.2247], ["Si", 0.3333, 0.1667, 0.2247], ["Si", 0.5, 0.5, 0.2247], ["Si", 0.6667, 0.8333, 0.2247], ["Si", 0.5, 1.0, 0.2247], ["Si", 0.6667, 0.3333, 0.2247], ["Si", 0.8333, 0.6667, 0.2247], ["Si", 0.8333, 0.1667, 0.2247], ["C", 0.1667, 0.6667, 0.2388], ["C", 0.3333, 0.0, 0.2388], ["C", 0.1667, 0.1667, 0.2388], ["C", 0.3333, 0.5, 0.2388], ["C", 0.5, 0.8333, 0.2388], ["C", 0.5, 0.3333, 0.2388], ["C", 0.6667, 0.6667, 0.2388], ["C", 0.8333, 0.0, 0.2388], ["C", 0.6667, 0.1667, 0.2388], ["C", 0.8333, 0.5, 0.2388], ["C", 0.0, 0.8333, 0.2388], ["C", 0.0, 0.3333, 0.2388], ["H", 0.1667, 0.6667, 0.2627], ["H", 0.3333, 0.0, 0.2627], ["H", 0.1667, 0.1667, 0.2627], ["H", 0.3333, 0.5, 0.2627], ["H", 0.5, 0.8333, 0.2627], ["H", 0.5, 0.3333, 0.2627], ["H", 0.6667, 0.6667, 0.2627], ["H", 0.8333, 0.0, 0.2627], ["H", 0.6667, 0.1667, 0.2627], ["H", 0.8333, 0.5, 0.2627], ["H", 0.0, 0.8333, 0.2627], ["H", 0.0, 0.3333, 0.2627], ["O", 0.6675, 0.7023, 0.7065], ["Y", 0.3086, 0.377, 0.8077], ["Y", 0.557, 0.1839, 0.8078], ["O", 0.6683, 0.3337, 0.9641], ["Y", 0.2309, 0.529, 0.747], ["O", 0.6747, 0.8461, 0.649], ["O", 0.2859, 0.1519, 0.8937], ["O", 0.3025, 0.364, 0.7584], ["N", 0.5205, 0.1606, 0.7557], ["Y", 0.2832, 0.5631, 0.8695], ["N", 0.8128, 0.3008, 0.7982], ["O", 0.3255, 0.9185, 0.8015], ["N", 0.9908, 0.5104, 0.655], ["O", 0.4313, 0.5165, 0.9009], ["Y", 0.1616, 0.9928, 0.804], ["Y", 0.8493, 0.0177, 0.9321], ["O", 0.5453, 0.1613, 0.8605], ["Y", 0.4801, 0.6811, 0.68], ["O", 0.4721, 0.6006, 0.8301], ["O", 0.4556, 0.7552, 0.7644], ["O", 0.1614, 0.3247, 0.6474], ["Y", 0.3211, 0.3344, 0.6798], ["O", 0.7283, 0.6682, 0.8738], ["Y", 0.0384, 0.1476, 0.7458], ["Y", 0.163, 0.7125, 0.6805], ["O", 0.8554, 0.1853, 0.6468], ["O", 0.658, 0.8315, 0.9604], ["O", 0.9053, 0.6509, 0.8216], ["O", 0.0322, 0.5299, 0.8621], ["B", 0.1939, 0.0148, 0.7234], ["O", 0.5235, 0.3498, 0.6988], ["Y", 0.4254, 0.7735, 0.8127], ["O", 0.1656, 0.8514, 0.648], ["O", 0.054, 0.2262, 0.9134], ["O", 0.1179, 0.9596, 0.7504], ["Y", 0.2706, 0.3996, 0.935], ["B", 0.1545, 0.5697, 0.9458], ["O", 0.0716, 0.1432, 0.7976], ["O", 0.722, 0.1413, 0.9101], ["O", 0.9032, 0.5897, 0.9163], ["O", 0.2355, 0.3443, 0.8563], ["Y", 0.9415, 0.6936, 0.7484], ["Y", 0.4353, 0.813, 0.9323], ["N", 0.2905, 0.6267, 0.963], ["Y", 0.0204, 0.349, 0.6801], ["O", 0.0108, 0.3325, 0.7329], ["Y", 0.4688, 0.1274, 0.6868], ["Y", 0.3304, 0.9826, 0.8649], ["O", 0.6138, 0.0005, 0.8182], ["O", 0.3553, 0.95, 0.9125], ["O", 0.7711, 0.4725, 0.7382], ["Y", 0.9545, 0.7033, 0.8705], ["Y", 0.8751, 0.8392, 0.6785], ["O", 0.3306, 0.6991, 0.6481], ["Y", 0.5255, 0.3718, 0.7495], ["B", 0.9235, 0.5882, 0.9462], ["N", 0.0119, 0.5346, 0.9605], ["Y", 0.941, 0.3487, 0.898], ["N", 0.2673, 0.5106, 0.6986], ["Y", 0.7749, 0.2592, 0.7476], ["Y", 0.708, 0.0352, 0.6789], ["O", 0.3362, 0.1771, 0.8262], ["Y", 0.5507, 0.1835, 0.929], ["Y", 0.6968, 0.6479, 0.8147], ["O", 0.597, 0.382, 0.9056], ["O", 0.8051, 0.6461, 0.6483], ["Y", 0.446, 0.3381, 0.8697], ["O", 0.0032, 0.9996, 0.964], ["O", 0.3328, 0.1704, 0.9618], ["O", 0.5221, 0.0262, 0.6491], ["O", 0.5042, 0.9956, 0.9634], ["O", 0.1697, 0.836, 0.9643], ["Y", 0.6781, 0.8446, 0.743], ["O", 0.9584, 0.7061, 0.701], ["O", 0.4905, 0.4966, 0.9624], ["Y", 0.7674, 0.484, 0.6867], ["O", 0.6715, 0.8416, 0.8967], ["O", 0.9766, 0.9244, 0.9035], ["O", 0.9985, 0.0051, 0.6475], ["O", 0.8956, 0.1772, 0.8599], ["Y", 0.8495, 0.1182, 0.8096], ["Y", 0.074, 0.1163, 0.8714], ["N", 0.172, 0.537, 0.9159], ["O", 0.1452, 0.685, 0.7491], ["O", 0.7615, 0.8731, 0.8461], ["O", 0.8451, 0.6437, 0.9629], ["O", 0.4003, 0.8091, 0.8633], ["O", 0.1061, 0.9164, 0.8504], ["O", 0.3552, 0.1807, 0.6496], ["O", 0.2111, 0.5342, 0.8041], ["O", 0.2681, 0.9521, 0.7106], ["O", 0.8089, 0.0667, 0.7621], ["B", 0.7222, 0.7965, 0.8723], ["O", 0.199, 0.1341, 0.7112], ["Y", 0.3756, 0.9096, 0.7508], ["Y", 0.9934, 0.5047, 0.8142], ["Y", 0.6536, 0.5824, 0.9243], ["O", 0.5202, 0.8985, 0.7089], ["O", 0.8501, 0.1694, 0.9641], ["O", 0.7276, 0.246, 0.6954], ["O", 0.5566, 0.4195, 0.7995], ["Y", 0.6557, 0.0198, 0.8676], ["Y", 0.1682, 0.9874, 0.9331], ["O", 0.8649, 0.0084, 0.7079], ["O", 0.4847, 0.5102, 0.6492], ["O", 0.7846, 0.7544, 0.7721]]}, "structure_after_r2scan": {"lattice_angstrom": [[9.228, 5.328, 0.0], [-9.228, 5.328, 0.0], [0.0, 0.0, 44.818]], "sites_fractional": [["Si", 0.0001, 0.5029, 0.6157], ["Si", 0.1644, 0.836, 0.6123], ["Si", 0.001, 0.0023, 0.6116], ["Si", 0.1661, 0.3328, 0.6108], ["Si", 0.3309, 0.6732, 0.612], ["Si", 0.3343, 0.1654, 0.6126], ["Si", 0.4973, 0.5055, 0.6124], ["Si", 0.6691, 0.8374, 0.6116], ["Si", 0.501, 0.0022, 0.6124], ["Si", 0.667, 0.3348, 0.6031], ["Si", 0.8276, 0.6648, 0.6118], ["Si", 0.8413, 0.1718, 0.6105], ["C", 0.1631, 0.6681, 0.5982], ["C", 0.3347, 0.0013, 0.598], ["C", 0.1698, 0.1676, 0.5974], ["C", 0.3318, 0.5037, 0.5979], ["C", 0.5017, 0.837, 0.5979], ["C", 0.4994, 0.3366, 0.5981], ["C", 0.6645, 0.6684, 0.5976], ["C", 0.8342, 0.0025, 0.5969], ["C", 0.6687, 0.168, 0.5974], ["C", 0.8348, 0.5017, 0.5979], ["C", 0.9965, 0.8321, 0.5977], ["C", 0.0027, 0.3393, 0.5975], ["Si", 0.1656, 0.666, 0.5561], ["Si", 0.3329, 0.9994, 0.5558], ["Si", 0.167, 0.166, 0.5556], ["Si", 0.333, 0.5013, 0.5558], ["Si", 0.4999, 0.8337, 0.5558], ["Si", 0.4991, 0.334, 0.5548], ["Si", 0.666, 0.6676, 0.5556], ["Si", 0.8337, 0.0001, 0.5553], ["Si", 0.6669, 0.166, 0.5545], ["Si", 0.835, 0.501, 0.5548], ["Si", 0.9991, 0.8331, 0.5558], ["Si", 0.0013, 0.3353, 0.5556], ["C", 0.1667, 0.5, 0.5413], ["C", 0.3333, 0.8333, 0.5413], ["C", 0.1667, 1.0, 0.5413], ["C", 0.3333, 0.3333, 0.5413], ["C", 0.5, 0.6667, 0.5413], ["C", 0.5, 0.1667, 0.5413], ["C", 0.6667, 0.5, 0.5413], ["C", 0.8333, 0.8333, 0.5413], ["C", 0.6667, 1.0, 0.5413], ["C", 0.8333, 0.3333, 0.5413], ["C", 0.0, 0.6667, 0.5413], ["C", 0.0, 0.1667, 0.5413], ["Si", 0.1667, 0.5, 0.4991], ["Si", 0.3333, 0.8333, 0.4991], ["Si", 0.1667, 1.0, 0.4991], ["Si", 0.3333, 0.3333, 0.4991], ["Si", 0.5, 0.6667, 0.4991], ["Si", 0.5, 0.1667, 0.4991], ["Si", 0.6667, 0.5, 0.4991], ["Si", 0.8333, 0.8333, 0.4991], ["Si", 0.6667, 1.0, 0.4991], ["Si", 0.8333, 0.3333, 0.4991], ["Si", 0.0, 0.6667, 0.4991], ["Si", 0.0, 0.1667, 0.4991], ["C", 0.1667, 0.6667, 0.485], ["C", 0.3333, 0.0, 0.485], ["C", 0.1667, 0.1667, 0.485], ["C", 0.3333, 0.5, 0.485], ["C", 0.5, 0.8333, 0.485], ["C", 0.5, 0.3333, 0.485], ["C", 0.6667, 0.6667, 0.485], ["C", 0.8333, 0.0, 0.485], ["C", 0.6667, 0.1667, 0.485], ["C", 0.8333, 0.5, 0.485], ["C", 0.0, 0.8333, 0.485], ["C", 0.0, 0.3333, 0.485], ["Si", 0.1667, 0.6667, 0.4429], ["Si", 0.3333, 0.0, 0.4429], ["Si", 0.1667, 0.1667, 0.4429], ["Si", 0.3333, 0.5, 0.4429], ["Si", 0.5, 0.8333, 0.4429], ["Si", 0.5, 0.3333, 0.4429], ["Si", 0.6667, 0.6667, 0.4429], ["Si", 0.8333, 0.0, 0.4429], ["Si", 0.6667, 0.1667, 0.4429], ["Si", 0.8333, 0.5, 0.4429], ["Si", 0.0, 0.8333, 0.4429], ["Si", 0.0, 0.3333, 0.4429], ["C", 1.0, 0.5, 0.429], ["C", 0.1667, 0.8333, 0.429], ["C", 0.0, 0.0, 0.429], ["C", 0.1667, 0.3333, 0.429], ["C", 0.3333, 0.6667, 0.429], ["C", 0.3333, 0.1667, 0.429], ["C", 0.5, 0.5, 0.429], ["C", 0.6667, 0.8333, 0.429], ["C", 0.5, 1.0, 0.429], ["C", 0.6667, 0.3333, 0.429], ["C", 0.8333, 0.6667, 0.429], ["C", 0.8333, 0.1667, 0.429], ["Si", 1.0, 0.5, 0.3867], ["Si", 0.1667, 0.8333, 0.3867], ["Si", 0.0, 0.0, 0.3867], ["Si", 0.1667, 0.3333, 0.3867], ["Si", 0.3333, 0.6667, 0.3867], ["Si", 0.3333, 0.1667, 0.3867], ["Si", 0.5, 0.5, 0.3867], ["Si", 0.6667, 0.8333, 0.3867], ["Si", 0.5, 1.0, 0.3867], ["Si", 0.6667, 0.3333, 0.3867], ["Si", 0.8333, 0.6667, 0.3867], ["Si", 0.8333, 0.1667, 0.3867], ["C", 0.1667, 0.6667, 0.3727], ["C", 0.3333, 0.0, 0.3727], ["C", 0.1667, 0.1667, 0.3727], ["C", 0.3333, 0.5, 0.3727], ["C", 0.5, 0.8333, 0.3727], ["C", 0.5, 0.3333, 0.3727], ["C", 0.6667, 0.6667, 0.3727], ["C", 0.8333, 0.0, 0.3727], ["C", 0.6667, 0.1667, 0.3727], ["C", 0.8333, 0.5, 0.3727], ["C", 0.0, 0.8333, 0.3727], ["C", 0.0, 0.3333, 0.3727], ["H", 0.1667, 0.6667, 0.3488], ["H", 0.3333, 0.0, 0.3488], ["H", 0.1667, 0.1667, 0.3488], ["H", 0.3333, 0.5, 0.3488], ["H", 0.5, 0.8333, 0.3488], ["H", 0.5, 0.3333, 0.3488], ["H", 0.6667, 0.6667, 0.3488], ["H", 0.8333, 0.0, 0.3488], ["H", 0.6667, 0.1667, 0.3488], ["H", 0.8333, 0.5, 0.3488], ["H", 0.0, 0.8333, 0.3488], ["H", 0.0, 0.3333, 0.3488], ["Si", 0.0024, 0.5058, 0.9996], ["Si", 0.1684, 0.8328, 0.9998], ["Si", 0.9956, 0.9941, 0.9998], ["Si", 0.1649, 0.3307, 0.0092], ["Si", 0.3231, 0.6577, 0.0004], ["Si", 0.3348, 0.1664, 0.9982], ["Si", 0.4992, 0.4954, 0.9994], ["Si", 0.6631, 0.83, 0.9981], ["Si", 0.5, 0.9957, 0.9998], ["Si", 0.6651, 0.3306, 0.9985], ["Si", 0.8371, 0.6615, 0.9999], ["Si", 0.8341, 0.1637, 0.9985], ["C", 0.1654, 0.6667, 0.0153], ["C", 0.3347, 0.001, 0.0135], ["C", 0.1651, 0.1628, 0.0137], ["C", 0.3343, 0.4971, 0.015], ["C", 0.4958, 0.8261, 0.0134], ["C", 0.4991, 0.3308, 0.0136], ["C", 0.668, 0.6642, 0.012], ["C", 0.8306, 0.9962, 0.0136], ["C", 0.6676, 0.165, 0.0131], ["C", 0.8324, 0.4954, 0.014], ["C", 0.9995, 0.8305, 0.014], ["C", 0.9993, 0.3348, 0.0135], ["Si", 0.1665, 0.6675, 0.0564], ["Si", 0.3342, 0.0006, 0.0556], ["Si", 0.1667, 0.1653, 0.0569], ["Si", 0.3344, 0.5002, 0.0573], ["Si", 0.499, 0.8322, 0.0556], ["Si", 0.5003, 0.3324, 0.0556], ["Si", 0.6676, 0.6664, 0.0552], ["Si", 0.8317, 0.9983, 0.0556], ["Si", 0.6665, 0.1661, 0.0554], ["Si", 0.8332, 0.4992, 0.0559], ["Si", 0.9992, 0.8322, 0.0559], ["Si", 0.9989, 0.3339, 0.0568], ["C", 0.1667, 0.5, 0.0701], ["C", 0.3333, 0.8333, 0.0701], ["C", 0.1667, 1.0, 0.0701], ["C", 0.3333, 0.3333, 0.0701], ["C", 0.5, 0.6667, 0.0701], ["C", 0.5, 0.1667, 0.0701], ["C", 0.6667, 0.5, 0.0701], ["C", 0.8333, 0.8333, 0.0701], ["C", 0.6667, 1.0, 0.0701], ["C", 0.8333, 0.3333, 0.0701], ["C", 0.0, 0.6667, 0.0701], ["C", 0.0, 0.1667, 0.0701], ["Si", 0.1667, 0.5, 0.1124], ["Si", 0.3333, 0.8333, 0.1124], ["Si", 0.1667, 1.0, 0.1124], ["Si", 0.3333, 0.3333, 0.1124], ["Si", 0.5, 0.6667, 0.1124], ["Si", 0.5, 0.1667, 0.1124], ["Si", 0.6667, 0.5, 0.1124], ["Si", 0.8333, 0.8333, 0.1124], ["Si", 0.6667, 1.0, 0.1124], ["Si", 0.8333, 0.3333, 0.1124], ["Si", 0.0, 0.6667, 0.1124], ["Si", 0.0, 0.1667, 0.1124], ["C", 0.1667, 0.6667, 0.1264], ["C", 0.3333, 0.0, 0.1264], ["C", 0.1667, 0.1667, 0.1264], ["C", 0.3333, 0.5, 0.1264], ["C", 0.5, 0.8333, 0.1264], ["C", 0.5, 0.3333, 0.1264], ["C", 0.6667, 0.6667, 0.1264], ["C", 0.8333, 0.0, 0.1264], ["C", 0.6667, 0.1667, 0.1264], ["C", 0.8333, 0.5, 0.1264], ["C", 0.0, 0.8333, 0.1264], ["C", 0.0, 0.3333, 0.1264], ["Si", 0.1667, 0.6667, 0.1685], ["Si", 0.3333, 0.0, 0.1685], ["Si", 0.1667, 0.1667, 0.1685], ["Si", 0.3333, 0.5, 0.1685], ["Si", 0.5, 0.8333, 0.1685], ["Si", 0.5, 0.3333, 0.1685], ["Si", 0.6667, 0.6667, 0.1685], ["Si", 0.8333, 0.0, 0.1685], ["Si", 0.6667, 0.1667, 0.1685], ["Si", 0.8333, 0.5, 0.1685], ["Si", 0.0, 0.8333, 0.1685], ["Si", 0.0, 0.3333, 0.1685], ["C", 1.0, 0.5, 0.1825], ["C", 0.1667, 0.8333, 0.1825], ["C", 0.0, 0.0, 0.1825], ["C", 0.1667, 0.3333, 0.1825], ["C", 0.3333, 0.6667, 0.1825], ["C", 0.3333, 0.1667, 0.1825], ["C", 0.5, 0.5, 0.1825], ["C", 0.6667, 0.8333, 0.1825], ["C", 0.5, 1.0, 0.1825], ["C", 0.6667, 0.3333, 0.1825], ["C", 0.8333, 0.6667, 0.1825], ["C", 0.8333, 0.1667, 0.1825], ["Si", 1.0, 0.5, 0.2247], ["Si", 0.1667, 0.8333, 0.2247], ["Si", 0.0, 0.0, 0.2247], ["Si", 0.1667, 0.3333, 0.2247], ["Si", 0.3333, 0.6667, 0.2247], ["Si", 0.3333, 0.1667, 0.2247], ["Si", 0.5, 0.5, 0.2247], ["Si", 0.6667, 0.8333, 0.2247], ["Si", 0.5, 1.0, 0.2247], ["Si", 0.6667, 0.3333, 0.2247], ["Si", 0.8333, 0.6667, 0.2247], ["Si", 0.8333, 0.1667, 0.2247], ["C", 0.1667, 0.6667, 0.2388], ["C", 0.3333, 0.0, 0.2388], ["C", 0.1667, 0.1667, 0.2388], ["C", 0.3333, 0.5, 0.2388], ["C", 0.5, 0.8333, 0.2388], ["C", 0.5, 0.3333, 0.2388], ["C", 0.6667, 0.6667, 0.2388], ["C", 0.8333, 0.0, 0.2388], ["C", 0.6667, 0.1667, 0.2388], ["C", 0.8333, 0.5, 0.2388], ["C", 0.0, 0.8333, 0.2388], ["C", 0.0, 0.3333, 0.2388], ["H", 0.1667, 0.6667, 0.2627], ["H", 0.3333, 0.0, 0.2627], ["H", 0.1667, 0.1667, 0.2627], ["H", 0.3333, 0.5, 0.2627], ["H", 0.5, 0.8333, 0.2627], ["H", 0.5, 0.3333, 0.2627], ["H", 0.6667, 0.6667, 0.2627], ["H", 0.8333, 0.0, 0.2627], ["H", 0.6667, 0.1667, 0.2627], ["H", 0.8333, 0.5, 0.2627], ["H", 0.0, 0.8333, 0.2627], ["H", 0.0, 0.3333, 0.2627], ["O", 0.6701, 0.6907, 0.7059], ["Y", 0.3026, 0.3597, 0.8063], ["Y", 0.5494, 0.1584, 0.8064], ["O", 0.6588, 0.3361, 0.9622], ["Y", 0.2263, 0.5153, 0.746], ["O", 0.6746, 0.8406, 0.6487], ["O", 0.2773, 0.1229, 0.8918], ["O", 0.2954, 0.3461, 0.7568], ["N", 0.5178, 0.1472, 0.7538], ["Y", 0.2772, 0.5373, 0.8695], ["N", 0.8061, 0.2855, 0.7975], ["O", 0.3228, 0.9029, 0.7988], ["N", 0.9898, 0.5051, 0.6544], ["O", 0.4169, 0.4693, 0.9013], ["Y", 0.1628, 0.9827, 0.8021], ["Y", 0.8427, 0.0024, 0.932], ["O", 0.5342, 0.125, 0.8577], ["Y", 0.4806, 0.6735, 0.6798], ["O", 0.4598, 0.5775, 0.8294], ["O", 0.4541, 0.7369, 0.7628], ["O", 0.1606, 0.3203, 0.6469], ["Y", 0.3188, 0.3267, 0.6792], ["O", 0.7035, 0.6388, 0.8824], ["Y", 0.0385, 0.1381, 0.7446], ["Y", 0.1647, 0.7061, 0.6807], ["O", 0.8529, 0.1795, 0.6464], ["O", 0.6564, 0.8317, 0.9614], ["O", 0.8771, 0.615, 0.8283], ["O", 0.0384, 0.4804, 0.8616], ["B", 0.1933, 0.0043, 0.7222], ["O", 0.5219, 0.3428, 0.698], ["Y", 0.4116, 0.7488, 0.8109], ["O", 0.1641, 0.845, 0.6482], ["O", 0.0527, 0.2038, 0.9129], ["O", 0.1147, 0.9477, 0.7488], ["Y", 0.268, 0.382, 0.9358], ["B", 0.1545, 0.5575, 0.9459], ["O", 0.0694, 0.1294, 0.7961], ["O", 0.719, 0.1143, 0.9094], ["O", 0.9018, 0.5752, 0.9167], ["O", 0.2286, 0.3195, 0.8544], ["Y", 0.9432, 0.6839, 0.7467], ["Y", 0.4474, 0.8007, 0.933], ["N", 0.2914, 0.6178, 0.963], ["Y", 0.0186, 0.3432, 0.6791], ["O", 0.0074, 0.3218, 0.7313], ["Y", 0.4669, 0.1212, 0.6859], ["Y", 0.3191, 0.9549, 0.8646], ["O", 0.6128, 0.9737, 0.816], ["O", 0.3633, 0.935, 0.9121], ["O", 0.7713, 0.4633, 0.7371], ["Y", 0.9327, 0.7071, 0.8738], ["Y", 0.8787, 0.8349, 0.6776], ["O", 0.3319, 0.6943, 0.648], ["Y", 0.5234, 0.359, 0.7486], ["B", 0.9273, 0.5817, 0.9465], ["N", 0.014, 0.5292, 0.9608], ["Y", 0.9402, 0.3251, 0.898], ["N", 0.2665, 0.5025, 0.6977], ["Y", 0.7733, 0.2493, 0.7466], ["Y", 0.7071, 0.0281, 0.6785], ["O", 0.3367, 0.1621, 0.8242], ["Y", 0.5544, 0.1575, 0.928], ["Y", 0.6866, 0.6283, 0.814], ["O", 0.5973, 0.3438, 0.902], ["O", 0.8044, 0.6419, 0.6477], ["Y", 0.4373, 0.3113, 0.8686], ["O", 0.002, 0.9947, 0.9637], ["O", 0.3234, 0.1699, 0.9616], ["O", 0.5228, 0.022, 0.6487], ["O", 0.5026, 0.9875, 0.9637], ["O", 0.1688, 0.833, 0.9641], ["Y", 0.6798, 0.8318, 0.7427], ["O", 0.9569, 0.6987, 0.7001], ["O", 0.4836, 0.4886, 0.9633], ["Y", 0.7641, 0.4797, 0.6859], ["O", 0.639, 0.8169, 0.8989], ["O", 0.9696, 0.9026, 0.9029], ["O", 0.9984, 0.0027, 0.6471], ["O", 0.8847, 0.1417, 0.8589], ["Y", 0.8475, 0.1074, 0.8079], ["Y", 0.068, 0.0969, 0.8698], ["N", 0.1672, 0.5122, 0.9168], ["O", 0.15, 0.6794, 0.7432], ["O", 0.7387, 0.8275, 0.85], ["O", 0.8486, 0.6398, 0.9627], ["O", 0.3819, 0.781, 0.8603], ["O", 0.0962, 0.9013, 0.848], ["O", 0.3561, 0.1771, 0.6488], ["O", 0.1996, 0.5192, 0.8011], ["O", 0.269, 0.9435, 0.7095], ["O", 0.8073, 0.0563, 0.7606], ["B", 0.6917, 0.7604, 0.8771], ["O", 0.1959, 0.1217, 0.7096], ["Y", 0.3781, 0.8946, 0.7484], ["Y", 0.9824, 0.4854, 0.8165], ["Y", 0.6459, 0.5236, 0.9279], ["O", 0.5195, 0.8854, 0.708], ["O", 0.8537, 0.1689, 0.9631], ["O", 0.7238, 0.2383, 0.6942], ["O", 0.5484, 0.4052, 0.7976], ["Y", 0.6454, 0.9909, 0.8658], ["Y", 0.1673, 0.9821, 0.9331], ["O", 0.8624, 0.997, 0.7072], ["O", 0.4842, 0.5041, 0.6488], ["O", 0.7873, 0.7417, 0.7724]]}, "definitions": "The barrier for holes is the channel's valence edge less the insulator's, and that for electrons is the insulator's conduction edge less the channel's. By our own rule, the glass's valence edge passes over one filled level for every 20 anions, which in oxides usually puts it 0.2 to 0.7 eV under the highest, and with nitrogen can put it further. Its conduction edge passes over up to as many empty levels that are spread over fewer than ten atoms.", "run_times": ["r²SCAN and HSE06 on the channel's crystal (8 atoms): 8 s on 16 vCPUs (Intel Xeon).", "melt, quench and vibrations of the glass with PET-MAD, 6 runs (102 atoms): 840 to 2,769 s each on 4 vCPUs (AMD EPYC, Intel Xeon).", "r²SCAN relaxation of the glass in the DFT code, 6 runs (102 atoms): 147 to 374 s each on 16 vCPUs (AMD EPYC, Intel Xeon).", "levels of the glass in the DFT code, once with HSE06 and twice with dielectric-dependent PBE0, 6 runs (102 atoms): 163 to 333 s each on 16 vCPUs (AMD EPYC, Intel Xeon).", "melt and quench of the insulator on the channel with PET-MAD, 10 runs (274 atoms): 671 to 1,818 s each on 16 vCPUs (AMD EPYC, Intel Xeon).", "r²SCAN relaxation of the stack in the DFT code, 10 runs (370 atoms): 213 to 967 s each on 16 vCPUs (AMD EPYC, Intel Xeon)."]}